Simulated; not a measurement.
{"formula": "TlPbI3", "space_group": "Cmcm", "property": "surface energy and band edges", "of": {"face": "(0 1 0)", "termination": "half a plane of Tl, with 2 I at 1.58 Å beneath it as cut"}, "method": {"name": "r²SCAN+rVV10 on a slab, with HSE06 for the band edges that are marked so", "program": "dft", "known_error": "In our tests on ten faces, ionisation energies were on average 0.4 eV off in HSE06 and 0.8 in r²SCAN, and up to 1.1 and 1.7 too low (MgO), and seven faces' affinities 0.3 and 0.4 eV off on average, and up to 0.9 and 1.2; the surface energy is untested."}, "notes": ["The cut leaves half of one plane on each side, and a face that ends in a whole plane can have very different values.", "The slab is bare and stoichiometric. A learned potential (PET-OMat) chose its cut and starting positions, from which r²SCAN+rVV10 relaxed it, with its middle held. A reconstruction may have been missed.", "The remaining notes are on the crystal's structure and ground state.", "Without spin–orbit coupling, the gap in r²SCAN+rVV10 of a halide of Tl or Pb is typically about 10% too narrow.", "With spin–orbit coupling a gap in r²SCAN+rVV10 is usually too narrow, so it needn't be nearer the real one than the gap without."], "values": {"surface_energy_J_per_m2": 0.22, "ionisation_energy_eV": 5.61, "electron_affinity_eV": 3.17, "ionisation_energy_hse06_eV": 5.8, "electron_affinity_hse06_eV": 3.04, "gap_at_face_eV": 2.44, "tensile_surface_stress_averaged_over_directions_N_per_m": -0.2, "outer_atoms_move_out_from_slab_middle_A": {"Tl": {"least": -0.98, "greatest": -0.55}}}, "structure": {"cell": {"a": 4.617, "b": 14.915, "c": 11.796}, "sites": [["Tl", "4c", 0, 0.2473, 0.25], ["Pb", "4a", 0, 0, 0], ["I", "4c", 0, 0.919, 0.25], ["I", "8f", 0, 0.356, 0.5583]], "relaxed_in": "r²SCAN+rVV10", "starting_structure": "a measured one from the Crystallography Open Database", "slab": {"atoms": 60, "thickness_A": 22.4, "surface_cell": {"a": 9.23, "b": 11.8, "gamma": 90.0}}}, "ground_state": {"method": "r²SCAN+rVV10", "program": "dft", "energy_above_hull_meV_per_atom": 0, "magnetic_order": "none"}, "notes_on_the_results": {"notes": ["The cut breaks 11.0 Tl–I (3.45 to 3.58 Å) bonds per nm², besides 3.7 Tl–I (3.98 Å) contacts, for the two new faces together.", "The values leave out spin–orbit coupling, which takes the crystal's gap from 2.44 to 1.65 eV, and can move both band edges.", "Another cut of this face gives 0.24 J/m².", "The remaining notes are on the crystal's structure and ground state.", "An estimate puts this formula's other structure higher. It rests on a stored DFT result in the DFT code's r²SCAN, shifted by a fit to the scale of the DFT code's r²SCAN+rVV10. Only the shift depends on a structure that a learned potential relaxed."]}, "run_times": {"this_property": ["The learned potential PET-OMat, first guess at the structure, which DFT may not use (10 atoms): 10 s on 4 vCPUs (AMD EPYC).", "The learned potential PET-OMat, screening and relaxations of candidate slabs, 3 runs (at most 128 atoms): from 35 s (1 face) to 5.3 min (14 faces) on 16 vCPUs, summing to 7.1 min.", "r²SCAN+rVV10 relaxation in a fixed cell, 10 runs (cell with vacuum): from 14 s (10 atoms, 16 k-points, 6 steps) to 1.9 min (40 atoms, 8 k-points, 5 steps) on 16 vCPUs, summing to 7.0 min.", "r²SCAN+rVV10 single point, 10 runs: from 8 s (20 atoms, 24 k-points) to 51 s (60 atoms, 6 k-points, cell with vacuum) on 16 vCPUs, summing to 4.3 min.", "r²SCAN+rVV10 single point, 11 runs: from 12 s (10 atoms, 45 k-points) to 50 s (20 atoms, 10 k-points, cell with vacuum) on 4 vCPUs (AMD EPYC), summing to 4.5 min.", "r²SCAN+rVV10 single point with band energies, 5 runs (cell with vacuum): from 43 s (30 atoms, 10 k-points, bands at 18 k-points) to 2.0 min (40 atoms, 10 k-points, bands at 18 k-points) on 16 vCPUs, summing to 6.5 min.", "r²SCAN+rVV10 single point with band energies (10 atoms, 24 k-points, bands at 1 k-point): 9 s on 4 vCPUs (AMD EPYC).", "HSE06 single point with band energies (10 atoms, 24 k-points, bands at 2 k-points): 20 s on 16 vCPUs (AMD EPYC).", "HSE06 single point, 5 runs (cell with vacuum): from 24 s (10 atoms, 9 k-points) to 2.8 min (40 atoms, 4 k-points) on 16 vCPUs, summing to 5.8 min.", "Together these used 8.6 vCPU-hours.", "These runs were for 5 cuts of its faces together."]}}